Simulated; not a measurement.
{"formula": "TiCrGe", "space_group": "I4/mmm", "property": "electric field gradients and quadrupole couplings", "method": {"name": "r²SCAN", "program": "our DFT code", "known_error": "In our tests on 74 crystals, none a known magnet or with a U, 83 quadrupole couplings lay typically 10% from the measured ones, but small ones can be far off, and in four salts with nearly degenerate d orbitals Fe's Mössbauer splittings were mostly 1.6 to 3 times too large."}, "notes": ["The gradients are for atoms at rest. Vzz is the tensor's principal value of largest size. A coupling is the size of eQVzz/h, for the isotope's tabulated quadrupole moment Q (Stone, IAEA, INDC(NDS)-0833, 2021).", "The gradients are those of the magnetic state, whose order, uneven filling of the orbitals or slight distortion can give a site a gradient or an asymmetry that the structure's symmetry forbids. Where it makes a site's atoms differ, the largest is given. An NQR line leaves out the hyperfine field of that order, which would split it.", "The remaining notes are on the crystal's structure and ground state.", "r²SCAN puts the magnetic metals Cr, Fe and Co too low in energy beside many of their compounds, so one that has been made can seem unstable, most of all where that element is among its competing phases.", "r²SCAN can give a metal moments that are too large, or that the real one lacks, and can choose the wrong order.", "r²SCAN's large moments on Cr made several metals' volumes over 5% too large in our tests."], "caution": "Some of these results are doubtful; see the notes after them.", "values": {"sites": {"Ti": {"Vzz_1e21_V_per_m2": -1.63, "asymmetry": 0.0, "Vzz_axis": "along c (towards a neighbouring Ge)", "isotope": "49Ti", "quadrupole_coupling_size_MHz": 9.74, "highest_NQR_line_MHz": 2.09}, "Cr": {"Vzz_1e21_V_per_m2": -1.04, "asymmetry": 0.13, "isotope": "53Cr", "quadrupole_coupling_size_MHz": 3.76, "highest_NQR_line_MHz": 1.89}, "Ge": {"Vzz_1e21_V_per_m2": 0.27, "asymmetry": 0.0, "isotope": "73Ge", "quadrupole_coupling_size_MHz": 1.3, "highest_NQR_line_MHz": 0.217}}}, "structure": {"cell": {"a": 3.632, "c": 13.859}, "sites": [["Ti", "4e", 0, 0, 0.1776], ["Cr", "4c", 0, 0.5, 0], ["Ge", "4e", 0, 0, 0.3653]], "relaxed_in": "r²SCAN", "starting_structure": "a calculated one from the Alexandria database"}, "ground_state": {"method": "r²SCAN", "program": "our DFT code", "energy_above_hull_meV_per_atom": 2, "magnetic_order": "antiferromagnetic"}, "repeats": [{"of": "a calculation of field gradients", "report": ["Electric field gradients at Ti, by VASP in r²SCAN, for the crystal at rest. Vzz is the tensor's principal value of largest size, in 10²¹ V/m², and η its asymmetry. C_Q is the size of eQVzz/h, for ⁴⁹Ti, which has spin 7/2 and Q = +247 mb. Every atom is held where it was in our DFT code's calculation of the field gradients.", "Ti: Vzz = −1.69 along c (towards a neighbouring Ge) and η = 0, so ⁴⁹Ti has C_Q = 10.1 MHz and its highest NQR line at 2.16 MHz.", "Vzz at other sites: Cr −1.32, Ge +0.30.", "In our tests in r²SCAN, gradients of over 10²¹ V/m² differed between the two codes by 2.5% in the median, and by 14% or more at one site in ten.", "The number of sites follows from the structure, which the repeat holds, so it isn't checked."]}], "notes_on_the_results": {"notes": ["At Cr and Ge, a coarser mesh of k-points may change the gradient by up to a quarter, or by 0.04 × 10²¹ V/m² where it is small."]}, "run_times": {"this_property": ["Our DFT code, r²SCAN single point with electric field gradients, 2 runs (6 atoms, spin-polarised): 16 s (1,944 k-points) and 30 s (4,096 k-points) on 16 vCPUs (AMD EPYC)."]}}